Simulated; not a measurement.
{"material": "amorphous SiO₂/largely crystalline HfO₂ with an oxide layer of 75% Sn and 25% Y", "family": "dipole layers between amorphous silica and largely crystalline hafnia", "design": {"dopant": "Sn", "codopant": "Y", "share": 25}, "added_cations_1e14_per_cm2": {"Sn": 5.44, "Y": 1.81}, "method": "Learned potentials made this structure. NEP89 quenched the two films, and PET-MAD relaxed them, and then, with every mass set to 25 u, melted the middle of the stack at 5000 K, held it at 3200 K for 4.5 ps, cooled it to 1400 K in 9 ps and then to 100 K, and relaxed it. r²SCAN at 500 eV (PAW, Γ point, dipole correction) then relaxed it for up to 12 steps, towards 0.12 eV/Å. Atoms tagged 0 stayed where the potentials put them, and those tagged 2 moved as one body. The undoped stacks' and crystalline oxides' values were calculated beforehand in the DFT code, with the same PAW files. A threshold shift is the vacuum step of a blank, which is the same stack with a layer of HfO₂, less this stack's.", "check_against_measurements": "This method missed its check: for six elements, differences between mean shifts were 0.32 V off, where 0.25 was allowed and predicting no change gives 0.44. That supports a large change's direction, and not its size. The other quantities are unchecked. No measured shift was compared for Sn. Measured with Y alone, in other stacks: −0.14 V for 0.1 nm of its oxide, and −0.22 V for 0.7 nm (Zheng et al., IEEE Transactions on Electron Devices, 2022).", "limits": "There is no silicon channel, gate metal or fixed charge, and the layer was put at the interface by hand. The potentials have no explicit long-range electrostatics. PET-MAD's energies favour large dipoles more than r²SCAN's do, so it probably exaggerates differences between layers. The slab's free faces can set its gap. The melt's height is fixed by an assumed volume for each oxide, which the added thickness mostly repeats.", "note": "This is one small glass. Its step scatters from glass to glass by 0.6 to 1.2 V, depending on the layer, so only the mean of many is a prediction. A state's shares are as the DFT code divides it among the atoms, and another division would give other shares.", "zero_of_the_shifts": "The blank only adds HfO₂ to HfO₂, which should shift nothing, yet its vacuum step lies 0.26 ± 0.05 V from that of the stack with no layer, for an unknown cause. So the zero of these shifts is unsure by about that much, and those from the blank were mostly more negative than the measured ones. This layer's mean shift is negative from the blank and positive from the stack with no layer, so the calculation doesn't show which way it moves a threshold.", "threshold_shift_of_all_cells_V": {"mean": -0.056, "standard_error": 0.067, "cells": 123, "mean_from_the_stack_with_no_layer": 0.187}, "r2SCAN": {"vacuum_step_hafnia_less_silica_eV": -1.26, "slab_gap_eV": 2.819, "highest_filled_state_shares": {"O": 0.96, "Si": 0.02, "Hf": 0.0, "Sn": 0.02, "Y": 0.0}, "lowest_empty_state_shares": {"O": 0.58, "Si": 0.02, "Hf": 0.04, "Sn": 0.35, "Y": 0.01}, "threshold_shift_V": 0.487, "largest_force_left_eV_per_angstrom": 0.063, "dopants": {"Sn": {"effective_coordination_number": 4.48, "oxygen_bond_angstrom": 2.002, "share_of_its_oxygens_on_Si": 0.62, "share_of_its_oxygens_on_Hf": 0.29}, "Y": {"effective_coordination_number": 5.11, "oxygen_bond_angstrom": 2.27, "share_of_its_oxygens_on_Si": 0.55, "share_of_its_oxygens_on_Hf": 0.36}}, "Si_O_Si_bridges": 39, "oxygens_on_one_Si": 18, "O_O_bonds": 0}, "structure_from_the_learned_potentials": {"cell_angstrom": [10.5, 10.5, 29.0], "elements": "O O O O O O Si O O O O Si O Si O O O O O O Si Si O O O Si O O Si Si O O Si O O O Si Si O O O Si O Si O Si O O O O O Si Si Si O O Si Si O Si O Si O Si O O O Si O O O Si O O O Hf O O O Hf Hf Hf O O O Hf Hf O O O O O O O O O O O Hf O O Hf O Hf O Hf O O Hf Hf O O Hf O O Hf Hf Hf O O O O O Hf Hf Hf O O O O O O Hf O O O Hf Hf O O Hf Hf O O Sn Sn O O O O O O O Sn Sn O O Sn O O Y O Y O Sn O O", "tags": "10001101011011010100010001101011110100110100101110011000110110110010001012112222121121221212222111111221211221212112211222212111121221121112221211111111111111111111111", "positions_angstrom": [[0.089, 4.171, 12.86], [0.661, 9.747, 8.065], [6.392, 0.08, 5.8], [7.056, 6.276, 7.689], [9.226, 0.969, 11.815], [6.528, 4.396, 9.525], [3.548, 4.322, 8.311], [0.395, 0.858, 16.464], [1.014, 5.761, 5.442], [2.087, 8.858, 10.051], [7.178, 7.754, 10.446], [2.032, 4.522, 5.74], [2.866, 7.087, 11.607], [7.125, 9.248, 9.765], [0.21, 8.219, 5.946], [8.823, 1.976, 9.348], [8.786, 9.761, 6.789], [3.391, 5.412, 9.5], [6.623, 9.384, 8.214], [3.448, 2.837, 8.959], [7.683, 5.137, 8.62], [3.965, 10.314, 14.763], [4.848, 4.446, 7.342], [6.923, 8.059, 5.864], [3.56, 4.6, 5.089], [10.423, 5.865, 9.477], [5.071, 5.599, 11.414], [0.083, 6.417, 7.853], [1.599, 10.143, 9.279], [8.781, 2.547, 7.814], [8.638, 9.904, 9.782], [2.652, 4.606, 11.999], [1.516, 7.952, 11.239], [3.797, 0.669, 13.338], [0.452, 0.403, 5.686], [1.798, 2.354, 11.937], [10.4, 6.648, 6.243], [6.131, 1.59, 6.367], [0.643, 4.468, 10.208], [8.06, 9.323, 13.134], [1.228, 3.154, 5.292], [1.16, 3.882, 11.682], [7.602, 1.926, 6.926], [0.953, 1.858, 6.253], [0.414, 6.989, 10.527], [5.069, 4.354, 5.735], [8.837, 5.665, 9.634], [7.139, 1.266, 13.462], [4.999, 3.002, 11.455], [2.431, 1.623, 6.862], [10.278, 2.245, 7.307], [9.599, 0.047, 15.815], [9.431, 0.736, 10.216], [3.51, 1.493, 8.054], [5.62, 2.829, 5.415], [5.017, 1.381, 7.52], [8.426, 0.388, 13.126], [5.976, 4.264, 11.065], [8.871, 6.285, 5.756], [3.507, 5.711, 11.095], [0.574, 0.605, 10.13], [7.275, 6.494, 6.098], [7.268, 4.204, 12.022], [9.873, 4.457, 14.335], [2.263, 4.556, 7.352], [8.531, 4.134, 7.682], [6.164, 9.948, 10.923], [10.399, 9.663, 6.619], [6.222, 5.468, 5.343], [3.064, 0.186, 8.863], [1.006, 8.903, 12.402], [7.186, 9.444, 6.679], [0.298, 4.008, 15.584], [4.067, 10.341, 23.899], [7.334, 6.913, 16.269], [9.331, 8.248, 19.796], [9.303, 2.695, 21.898], [7.563, 7.901, 23.854], [7.569, 10.344, 23.902], [5.814, 3.942, 23.482], [5.782, 2.985, 19.714], [7.566, 1.284, 22.376], [2.27, 1.663, 18.078], [7.515, 1.609, 20.211], [4.064, 2.648, 23.849], [0.557, 0.316, 18.638], [4.069, 6.529, 22.376], [9.316, 0.165, 22.088], [0.484, 6.78, 20.136], [4.063, 5.092, 23.907], [8.138, 0.294, 16.396], [2.309, 2.688, 21.896], [0.569, 5.088, 23.911], [9.311, 7.942, 21.896], [5.818, 0.166, 22.084], [2.381, 6.796, 18.352], [6.151, 6.982, 13.479], [4.041, 9.396, 19.836], [2.306, 2.961, 19.73], [4.105, 6.89, 16.324], [9.425, 9.652, 18.313], [5.818, 9.194, 23.474], [5.812, 2.692, 21.893], [4.201, 5.749, 18.452], [7.564, 5.093, 23.911], [9.266, 3.06, 19.805], [9.372, 1.658, 18.448], [0.559, 2.646, 23.852], [9.313, 3.943, 23.486], [5.835, 8.357, 19.802], [5.818, 5.413, 22.092], [5.894, 9.649, 18.145], [7.566, 6.532, 22.381], [4.081, 6.835, 20.233], [9.238, 4.498, 18.236], [2.32, 9.19, 23.474], [0.57, 6.526, 22.379], [7.634, 0.357, 18.438], [3.953, 4.169, 19.773], [2.325, 7.938, 21.889], [7.558, 2.65, 23.854], [4.073, 7.899, 23.847], [9.317, 5.416, 22.099], [2.347, 8.234, 19.807], [4.066, 1.28, 22.374], [0.501, 5.577, 18.423], [0.632, 9.33, 20.106], [7.629, 6.827, 20.248], [0.701, 1.54, 20.256], [0.574, 7.897, 23.846], [5.834, 6.934, 18.415], [2.318, 5.41, 22.089], [9.317, 9.195, 23.479], [2.274, 2.271, 14.576], [5.838, 4.46, 18.14], [0.567, 10.337, 23.905], [7.505, 5.614, 18.608], [4.241, 0.362, 18.268], [7.499, 4.144, 20.037], [2.314, 0.162, 22.085], [0.565, 1.278, 22.379], [2.315, 3.942, 23.482], [5.036, 3.424, 14.256], [5.819, 7.941, 21.889], [3.663, 2.688, 12.997], [6.881, 3.191, 13.647], [9.694, 0.55, 14.216], [5.863, 1.653, 18.225], [10.122, 8.971, 15.723], [2.509, 9.542, 14.759], [7.598, 9.39, 19.99], [4.124, 0.446, 16.242], [5.205, 9.26, 14.508], [9.295, 7.173, 15.987], [6.534, 8.429, 12.237], [2.193, 9.497, 18.048], [0.605, 4.081, 19.933], [5.693, 7.492, 15.326], [0.606, 6.56, 16.574], [8.521, 3.591, 14.572], [1.361, 0.33, 13.231], [4.029, 1.601, 20.105], [2.118, 8.061, 16.357], [2.044, 4.17, 17.778], [1.556, 2.701, 16.351], [9.518, 6.042, 14.378], [9.167, 6.985, 18.148]]}, "structure_after_r2SCAN": {"cell_angstrom": [10.5, 10.5, 29.0], "elements": "O O O O O O Si O O O O Si O Si O O O O O O Si Si O O O Si O O Si Si O O Si O O O Si Si O O O Si O Si O Si O O O O O Si Si Si O O Si Si O Si O Si O Si O O O Si O O O Si O O O Hf O O O Hf Hf Hf O O O Hf Hf O O O O O O O O O O O Hf O O Hf O Hf O Hf O O Hf Hf O O Hf O O Hf Hf Hf O O O O O Hf Hf Hf O O O O O O Hf O O O Hf Hf O O Hf Hf O O Sn Sn O O O O O O O Sn Sn O O Sn O O Y O Y O Sn O O", "tags": "10001101011011010100010001101011110100110100101110011000110110110010001012112222121121221212222111111221211221212112211222212111121221121112221211111111111111111111111", "positions_angstrom": [[0.071, 4.254, 12.644], [0.661, 9.747, 8.065], [6.392, 0.08, 5.8], [7.056, 6.276, 7.689], [9.184, 1.074, 11.69], [6.516, 4.429, 9.486], [3.548, 4.322, 8.311], [0.659, 1.272, 16.145], [1.014, 5.761, 5.442], [2.101, 8.824, 10.01], [7.204, 7.828, 10.47], [2.032, 4.522, 5.74], [2.849, 7.118, 11.61], [7.177, 9.29, 9.74], [0.21, 8.219, 5.946], [8.831, 1.978, 9.324], [8.786, 9.761, 6.789], [3.43, 5.454, 9.466], [6.623, 9.384, 8.214], [3.448, 2.837, 8.959], [7.683, 5.137, 8.62], [4.212, 10.59, 14.409], [4.848, 4.446, 7.342], [6.923, 8.059, 5.864], [3.56, 4.6, 5.089], [10.413, 5.893, 9.449], [5.1, 5.705, 11.4], [0.083, 6.417, 7.853], [1.614, 10.121, 9.263], [8.781, 2.547, 7.814], [8.715, 9.881, 9.702], [2.682, 4.649, 11.916], [1.496, 7.965, 11.22], [4.026, 0.92, 13.008], [0.452, 0.403, 5.686], [1.802, 2.418, 11.728], [10.4, 6.648, 6.243], [6.131, 1.59, 6.367], [0.696, 4.512, 10.059], [8.182, 9.499, 13.162], [1.228, 3.154, 5.292], [1.185, 3.921, 11.524], [7.602, 1.926, 6.926], [0.953, 1.858, 6.253], [0.393, 7.001, 10.523], [5.069, 4.354, 5.735], [8.829, 5.682, 9.631], [7.244, 1.47, 13.453], [5.033, 3.117, 11.299], [2.431, 1.623, 6.862], [10.278, 2.245, 7.307], [9.858, 0.414, 15.602], [9.453, 0.732, 10.152], [3.51, 1.493, 8.054], [5.62, 2.829, 5.415], [5.017, 1.381, 7.52], [8.512, 0.578, 13.075], [6.018, 4.381, 11.028], [8.871, 6.285, 5.756], [3.54, 5.788, 11.05], [0.603, 0.569, 10.151], [7.275, 6.494, 6.098], [7.315, 4.316, 11.967], [9.948, 4.728, 14.093], [2.263, 4.556, 7.352], [8.531, 4.134, 7.682], [6.293, 10.088, 10.895], [10.399, 9.663, 6.619], [6.222, 5.468, 5.343], [3.064, 0.186, 8.863], [1.0, 8.962, 12.35], [7.186, 9.444, 6.679], [0.456, 4.361, 15.297], [4.343, 10.998, 23.485], [7.675, 7.15, 15.992], [9.603, 8.84, 19.386], [9.58, 3.352, 21.483], [7.839, 8.558, 23.439], [7.845, 11.001, 23.488], [6.09, 4.599, 23.067], [6.047, 3.596, 19.298], [7.842, 1.941, 21.962], [2.57, 2.166, 17.693], [7.782, 2.244, 19.795], [4.341, 3.305, 23.434], [0.841, 0.869, 18.288], [4.346, 7.186, 21.961], [9.592, 0.822, 21.674], [0.746, 7.398, 19.759], [4.34, 5.749, 23.493], [8.365, 0.736, 16.061], [2.586, 3.345, 21.482], [0.846, 5.745, 23.497], [9.587, 8.599, 21.482], [6.094, 0.822, 21.67], [2.603, 7.313, 18.014], [6.346, 7.094, 13.421], [4.306, 9.999, 19.414], [2.581, 3.538, 19.332], [4.263, 7.195, 16.015], [9.712, 10.232, 17.907], [6.095, 9.85, 23.06], [6.088, 3.349, 21.479], [4.454, 6.318, 18.07], [7.84, 5.75, 23.497], [9.516, 3.663, 19.391], [9.655, 2.243, 18.05], [0.836, 3.303, 23.438], [9.589, 4.6, 23.072], [6.108, 8.944, 19.379], [6.094, 6.07, 21.677], [6.176, 10.232, 17.751], [7.842, 7.189, 21.967], [4.395, 7.463, 19.812], [9.5, 5.077, 17.838], [2.596, 9.847, 23.06], [0.846, 7.183, 21.965], [7.889, 0.948, 18.066], [4.212, 4.762, 19.386], [2.602, 8.594, 21.475], [7.835, 3.307, 23.44], [4.349, 8.556, 23.433], [9.594, 6.073, 21.685], [2.604, 8.819, 19.408], [4.342, 1.936, 21.96], [0.77, 6.124, 18.08], [0.895, 9.933, 19.749], [7.867, 7.455, 19.799], [0.986, 2.159, 19.85], [0.851, 8.554, 23.432], [6.074, 7.573, 17.904], [2.594, 6.067, 21.675], [9.593, 9.852, 23.065], [2.425, 2.557, 14.3], [6.095, 5.064, 17.733], [0.844, 10.994, 23.49], [7.778, 6.219, 18.162], [4.518, 0.922, 17.872], [7.754, 4.759, 19.611], [2.59, 0.819, 21.671], [0.841, 1.935, 21.964], [2.592, 4.599, 23.067], [5.12, 3.656, 14.138], [6.095, 8.598, 21.475], [3.774, 2.91, 12.829], [6.982, 3.392, 13.65], [9.89, 0.837, 13.983], [6.119, 2.243, 17.806], [10.403, 9.345, 15.463], [2.756, 9.83, 14.401], [7.876, 10.004, 19.585], [4.388, 0.787, 15.846], [5.426, 9.464, 14.205], [9.603, 7.523, 15.569], [6.641, 8.62, 12.246], [2.416, 9.992, 17.664], [0.874, 4.685, 19.565], [5.948, 7.757, 15.217], [0.899, 6.896, 16.129], [8.585, 3.959, 14.547], [1.459, 0.482, 12.922], [4.306, 2.21, 19.705], [2.325, 8.472, 16.022], [2.278, 4.654, 17.403], [1.77, 3.146, 16.029], [9.686, 6.334, 14.002], [9.511, 7.558, 17.744]]}, "run_times": ["melt and quench of 2 cells with the learned potential PET-MAD, 64 runs (167 atoms): 2,192 to 5,399 s each on 4 vCPUs (AMD EPYC, Intel Xeon).", "r²SCAN relaxation, 127 runs (167 atoms): 117 to 1,279 s each on 16 vCPUs (AMD EPYC, Intel Xeon).", "HSE06 single point, 4 runs (167 atoms): 496 to 995 s each on 16 vCPUs (AMD EPYC, Intel Xeon)."]}